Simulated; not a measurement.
{"material": "amorphous Fe₅₆B₁₆Si₁₆P₁₂", "nominal_atomic_percent": {"B": 16.0, "Fe": 56.0, "P": 12.0, "Si": 16.0}, "how_its_cells_were_made": "The learned potential PET-OMat-S 1.0 cooled 4 melts of about 100 atoms (starting temperature 2200 to 2400 K) at 60 to 67 K/ps, with its pressure corrected to DFT's, to 45% of their starting temperature, and then to 300 K in a few ps. VASP, in r²SCAN at one k-point, with collinear spin from a ferromagnetic start, then relaxed each glass's atoms and volume at 0 K. So fast a quench leaves more disorder than a real glass has, and the composition may really crystallise or unmix.", "cell": "Number 4 of 4. One cell's values scatter about the glass's.", "atoms_in_the_cell": {"B": 16, "Fe": 56, "P": 12, "Si": 16}, "structure": {"method": "A learned potential's quench, relaxed in r²SCAN by VASP.", "cubic_cell_side_angstrom": 10.272, "positions_angstrom": {"B": [[0.87, 1.48, 10.19], [1.24, 0.41, 6.3], [0.33, 4.61, 0.45], [6.18, 4.24, 9.97], [6.23, 3.91, 3.72], [4.44, 0.73, 2.81], [5.86, 5.9, 0.16], [0.71, 3.29, 7.68], [2.12, 7.94, 5.02], [3.92, 1.08, 8.14], [3.71, 1.95, 1.8], [2.82, 6.25, 5.24], [2.95, 5.3, 2.21], [4.83, 1.02, 4.56], [4.01, 9.88, 10.04], [2.62, 9.31, 5.97]], "Fe": [[3.69, 3.11, 8.06], [7.25, 0.73, 9.61], [2.18, 7.2, 7.18], [9.28, 0.55, 6.04], [7.52, 2.73, 0.64], [6.87, 1.44, 5.05], [2.29, 3.48, 1.69], [4.21, 9.0, 1.72], [4.18, 7.7, 5.63], [1.34, 0.2, 4.22], [4.13, 4.31, 0.32], [8.58, 9.33, 2.31], [3.18, 1.53, 10.14], [9.75, 0.29, 8.88], [1.94, 5.89, 0.52], [8.42, 8.89, 9.88], [6.04, 9.94, 3.41], [4.41, 6.52, 1.45], [1.58, 1.38, 8.14], [0.47, 8.06, 3.36], [1.64, 1.16, 1.88], [1.63, 4.86, 6.61], [2.46, 4.49, 4.15], [0.52, 8.73, 5.94], [3.1, 1.96, 3.79], [6.77, 8.02, 7.46], [1.82, 9.79, 0.0], [1.71, 3.42, 9.58], [5.76, 1.68, 7.37], [6.22, 5.63, 8.31], [0.91, 2.37, 5.7], [8.16, 3.44, 3.16], [10.15, 2.83, 1.37], [5.5, 8.24, 9.82], [6.91, 7.24, 1.55], [4.75, 5.56, 4.21], [7.26, 4.25, 5.46], [5.11, 9.85, 6.06], [3.36, 9.38, 8.1], [7.36, 3.31, 8.44], [2.85, 7.09, 3.25], [9.48, 4.38, 6.69], [0.97, 7.68, 9.29], [3.27, 1.04, 6.17], [0.55, 5.31, 8.72], [9.34, 6.33, 0.43], [0.6, 5.21, 2.56], [9.54, 1.34, 3.47], [4.95, 3.08, 5.08], [3.6, 9.52, 4.05], [0.78, 6.3, 4.9], [7.05, 5.96, 3.65], [9.6, 2.79, 9.18], [6.25, 4.62, 1.77], [4.08, 5.23, 6.61], [5.3, 0.79, 1.0]], "P": [[8.11, 1.4, 7.67], [9.33, 9.43, 4.36], [8.92, 2.65, 5.29], [5.77, 3.84, 7.02], [7.44, 6.96, 9.54], [6.72, 9.44, 1.19], [8.93, 7.01, 2.58], [2.0, 9.21, 2.28], [2.95, 3.2, 5.93], [1.12, 9.42, 7.91], [0.95, 2.83, 3.4], [8.64, 4.49, 1.28]], "Si": [[5.4, 2.34, 9.6], [5.68, 9.88, 8.27], [3.21, 7.78, 10.09], [8.89, 8.85, 7.44], [0.06, 8.43, 1.04], [2.94, 5.35, 8.71], [9.12, 5.24, 4.41], [10.09, 6.71, 6.98], [8.59, 5.1, 8.78], [7.31, 9.32, 5.54], [5.31, 7.71, 3.47], [4.54, 7.24, 7.86], [9.29, 0.74, 0.9], [6.31, 6.5, 5.88], [4.37, 3.72, 2.79], [7.27, 1.33, 2.5]]}}, "density": {"method": "The volume that VASP's r²SCAN gave after the learned potential's quench.", "known_error": "Against 31 measured amorphous metals it was 3% high on average, and its root-mean-square error in a change was 9%.", "g_per_cm3": 6.31}}